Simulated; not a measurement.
{"formula": "CaMnSiO4", "space_group": "Pnma", "property": "electronic permittivity and Born charges", "method": {"name": "HSE06 perturbation theory, with the ions held, on the structure from r²SCAN+U (U = 1.7 eV on Mn), in its magnetic order", "program": "dft", "known_error": "In our tests of HSE06 on 15 magnetic insulators, beside four in which it gave no value or didn't finish, the electronic permittivity was typically 6% from the measured one, and no crystal's mean error was much over 10%, except in two compounds of Eu, whose values were 20 and 51% too high."}, "notes": ["The indices and the reflectance, at normal incidence, hold well below the gap and above the vibrations, and the polarisability is by Clausius and Mossotti's relation. A single permittivity is a mean over directions, and the single index and the reflectance follow from the mean electronic permittivity. The principal indices are listed lowest first, and the birefringence is their spread.", "Tensors have x along a and y in the plane of a and b, and a Born tensor is that of the atom at its site's listed position, with a row for each direction of the field. An element's sites are numbered in the structure's order.", "The structure's stability wasn't tested in HSE06.", "The remaining notes are on the crystal's structure and ground state.", "In our tests on oxides of divalent Mn or Ni, the gap in r²SCAN with a U was mostly too narrow, by up to 1.8 eV.", "r²SCAN+U can choose the wrong magnetic order, or give one to a crystal that really has none."], "caution": "The crystal's structure or ground state is in some doubt; see the notes after the results.", "values": {"electronic_permittivity": 2.92, "refractive_index": 1.71, "principal_refractive_indices": [1.68, 1.72, 1.727], "birefringence": 0.047, "reflectance_below_the_gap": 0.069, "electronic_polarisability_Å3_per_formula_unit": 8.35, "electronic_permittivity_tensor": [[2.82, 0, 0], [0, 2.96, 0], [0, 0, 2.98]], "born_charges_e": [{"site": "Ca", "mean": 2.41, "tensor": [[2.75, 0, 0.1], [0, 2.38, 0], [-0.01, 0, 2.11]]}, {"site": "Mn", "mean": 2.26, "tensor": [[1.83, -0.38, 0.17], [-0.39, 2.44, -0.28], [0.07, -0.12, 2.51]]}, {"site": "Si", "mean": 2.88, "tensor": [[2.43, 0, 0.07], [0, 2.85, 0], [-0.05, 0, 3.37]]}, {"site": "O1", "mean": -1.89, "tensor": [[-2.03, 0, -0.01], [0, -1.78, 0], [-0.02, 0, -1.84]]}, {"site": "O2", "mean": -1.91, "tensor": [[-1.43, 0, -0.09], [0, -1.66, 0], [-0.14, 0, -2.65]]}, {"site": "O3", "mean": -1.88, "tensor": [[-1.78, 0.26, 0.02], [0.25, -2.12, -0.08], [-0.03, -0.05, -1.75]]}]}, "measured": ["Measured: refractive index 1.723 (glaucochroite, olivine type, at 589 nm, middle principal value, synthetic).", "Measured: refractive index 1.723 (glaucochroite, olivine type, at 589 nm, middle principal value, natural mineral).", "Measured: refractive index 1.685 (glaucochroite, olivine type, at 589 nm, least principal value, synthetic).", "Measured: size of the birefringence 0.055 (glaucochroite, olivine type, single crystal, at 589 nm, slag crystals, slightly off-stoichiometric with minor Mg, polarizing microscope).", "Measured: size of the birefringence 0.051 (glaucochroite, olivine type, at 589 nm, natural mineral)."], "structure": {"cell": {"a": 11.163, "b": 6.514, "c": 4.927}, "sites": [["Ca", "4c", 0.2222, 0.25, 0.4815], ["Mn", "4a", 0, 0, 0], ["Si", "4c", 0.4125, 0.25, 0.9173], ["O", "4c", 0.0466, 0.25, 0.7274], ["O", "4c", 0.4159, 0.25, 0.2467], ["O", "8d", 0.1538, 0.5492, 0.2836]], "relaxed_in": "r²SCAN+U (U = 1.7 eV on Mn)", "starting_structure": "a calculated one from the Materials Project"}, "ground_state": {"method": "r²SCAN+U", "program": "dft", "energy_above_hull_meV_per_atom": 0, "magnetic_order": "antiferromagnetic"}, "notes_on_the_results": {"notes": ["The remaining notes are on the crystal's structure and ground state.", "In rougher runs, whose k-points may differ, another magnetic order lies only 1.9 meV per Mn above the one that is given, and has a gap in r²SCAN+U that is about 0.3 eV narrower."]}, "run_times": {"this_property": ["HSE06 single point (28 atoms, 8 k-points, spin-polarised): 25 s on 16 vCPUs (AMD EPYC).", "HSE06 DFPT permittivity and Born charges with their ground state (28 atoms, 8 k-points, further k-points of its own for the field's response, spin-polarised): 4.8 min on 32 vCPUs (AMD EPYC).", "Together these used 2.7 vCPU-hours."]}}